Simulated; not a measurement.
{"formula": "Rb4Ag3NpBr12", "space_group": "Im-3m", "property": "electric field gradients and quadrupole couplings", "method": {"name": "r²SCAN+U (U = 1 eV on Np)", "program": "dft", "known_error": "In our tests on 74 crystals, none a known magnet or with a U, 83 quadrupole couplings lay typically 10% from the measured ones, but small ones can be far off, and in four salts with nearly degenerate d orbitals Fe's Mössbauer splittings were mostly 1.6 to 3 times too large."}, "notes": ["The gradients are for atoms at rest. Vzz is the tensor's principal value of largest size. A coupling is the size of eQVzz/h, for the isotope's tabulated quadrupole moment Q (Stone, IAEA, INDC(NDS)-0833, 2021). A site's number counts its element's sites in the structure's order.", "Spin–orbit coupling is left out, which can move the gradients at and beside Np. In our tests it moved some heavy elements' by next to nothing, and Bi's in Bi₂Se₃ by over half.", "The remaining notes are on the crystal's structure and ground state.", "The ground state's moments on neptunium are the spins alone, without the orbital moments that spin–orbit coupling brings. The real moments on neptunium, and their order, may be quite different, or they may vanish.", "r²SCAN+U can choose the wrong magnetic order, or give one to a crystal that really has none."], "caution": "Some of these results are doubtful; see the notes after them.", "structure": {"cell": {"a": 11.087}, "sites": [["Rb", "8c", 0.25, 0.25, 0.25], ["Ag", "6b", 0, 0.5, 0.5], ["Np", "2a", 0, 0, 0], ["Br", "12d", 0.25, 0, 0.5], ["Br", "12e", 0.2466, 0, 0]], "relaxed_in": "r²SCAN+U (U = 1 eV on Np)", "starting_structure": "a calculated one from the Alexandria database"}, "values": {"sites": {"Rb": {"Vzz_1e21_V_per_m2": 1.8, "asymmetry": 0.0, "isotope": "87Rb", "quadrupole_coupling_size_MHz": 5.82, "highest_NQR_line_MHz": 2.91}, "Ag": {"Vzz_1e21_V_per_m2": -0.84, "asymmetry": 0.14}, "Np": {"Vzz_1e21_V_per_m2": null}, "Br1": {"Vzz_1e21_V_per_m2": 31.3, "asymmetry": 0.0, "Vzz_axis": "along ⟨100⟩ (towards a neighbouring Ag)", "isotope": "79Br", "quadrupole_coupling_size_MHz": 234, "highest_NQR_line_MHz": 117}, "Br2": {"Vzz_1e21_V_per_m2": 13.3, "asymmetry": 0.0, "Vzz_axis": "along ⟨100⟩ (along its bonds to Ag and Np)", "isotope": "79Br", "quadrupole_coupling_size_MHz": 99.6, "highest_NQR_line_MHz": 49.8}}}, "ground_state": {"method": "r²SCAN+U", "program": "dft", "energy_above_hull_meV_per_atom": 33, "magnetic_order": "antiferromagnetic", "kind_of_order_is_decided_in_this_method": false}, "notes_on_the_results": {"notes": ["In 10²¹ V/m², Vzz comes out as −0.05 (asymmetry 0.00) at Np. That isn't given as a value, since the f shell may be partly filled, and this calculation can't be relied on for which of its orbitals are filled.", "By Löwdin's projections, Br1's p orbital along the axis of Vzz holds 1.70 electrons, and the two across it 1.95 each on average; Br2's p orbital along the axis of Vzz holds 1.69 electrons, and the two across it 1.86 each on average. These counts move charge from anions to cations, so they compare only between sites with like neighbours, and to about 0.03 electron. In our tests such counts followed large changes of a gradient, but not always those of about 10%.", "At Rb and Ag, a coarser mesh of k-points may change the gradient by up to a quarter, or by 0.04 × 10²¹ V/m² where it is small.", "The gradients are those of the magnetic state, whose order, uneven filling of the orbitals or slight distortion can give a site a gradient or an asymmetry that the structure's symmetry forbids. Where it makes a site's atoms differ, the largest is given. Vzz runs from −0.84 to −0.79 at Ag. An NQR line leaves out the hyperfine field of that order, which would split it.", "The remaining notes are on the crystal's structure and ground state.", "The magnetic order is undecided, since the lowest states are too close to rank with confidence. The spins lie 9.6 Å or more apart and hardly couple, so they would be paramagnetic at all but the lowest temperatures.", "The electrons with a U may settle in several states, and this is the lowest that a search found in this cell.", "The crystal comes out as a metal with its U, which suits insulators: a U favours moments, and an order of charges or orbitals that would open a gap can be missed."]}, "run_times": {"this_property": ["r²SCAN+U single point with electric field gradients, 2 runs (40 atoms, spin-polarised): 75 s (48 k-points) and 2.5 min (96 k-points) on 16 vCPUs (Intel Xeon).", "r²SCAN+U single point (40 atoms, 108 k-points, spin-polarised): 3.9 min on 16 vCPUs (Intel Xeon).", "Together these used 2.0 vCPU-hours."]}}